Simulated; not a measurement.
{"formula": "PbSbO2Br", "space_group": "Cmcm", "property": "spin–orbit splittings at the band edges", "method": {"name": "r²SCAN with spin–orbit coupling", "program": "dft", "known_error": "In our tests on 11 semiconductors with no atom heavier than tellurium, r²SCAN's split-off energies were typically 5% under the measured ones (in Carrier and Wei, arXiv:cond-mat/0403409), while its gaps are usually too narrow, and its spin splittings have had only one test against measurement (Sakano et al., arXiv:1205.3005)."}, "notes": ["The bands, and so the gap, were made self-consistent with spin–orbit coupling, with no atom moved.", "The crystal has an inversion, which with time reversal keeps every level twofold, so no band's spins are split.", "Coordinates of k are in the reciprocal axes of the conventional cell.", "The remaining notes are on the crystal's structure and ground state.", "The gap in r²SCAN is typically 20 to 30% too narrow, by our tests.", "With spin–orbit coupling a gap in r²SCAN is usually too narrow, so it needn't be nearer the real one than the gap without."], "values": {"r²SCAN_gap_without_the_coupling_eV": 2.37, "r²SCAN_gap_with_the_coupling_eV": 2.2, "valence_top_at": "near k = (0.35, 1, 0.37)", "conduction_bottom_at": "Γ", "valence_spin_splitting_meV": 0, "valence_spin_splitting_coefficient_α_eV_Å": 0, "conduction_spin_splitting_meV": 0, "conduction_spin_splitting_coefficient_α_eV_Å": 0}, "measured": ["Measured on PbSbO2Br (alloy, I4/mmm): band gap 2.67 eV (UV/Vis diffuse reflectance)."], "structure": {"cell": {"a": 5.694, "b": 12.879, "c": 5.503}, "sites": [["Pb", "4c", 0, 0.1112, 0.25], ["Sb", "4c", 0, 0.4249, 0.25], ["O", "8e", 0.2757, 0, 0], ["Br", "4c", 0, 0.7561, 0.25]], "relaxed_in": "r²SCAN", "starting_structure": "a calculated one from the Materials Project"}, "ground_state": {"method": "r²SCAN", "program": "dft", "energy_above_hull_meV_per_atom": 0, "magnetic_order": "none"}, "notes_on_the_results": {"notes": ["Without the coupling, neither edge is a threefold level that lies clear of the other bands, so no split-off energy is given."]}, "run_times": {"this_property": ["r²SCAN+SOC single point with band energies (10 atoms, 48 k-points, with a search for the band edges over many further k-points): 29 s on 16 vCPUs (Intel Xeon)."]}}